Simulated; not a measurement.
{"formula": "Mg2Rh3In5", "space_group": "C2/c", "property": "plasma frequency and Fermi velocity", "method": {"name": "r²SCAN", "program": "The DFT code and BoltzTraP2 26.3.1", "known_error": "In our tests on 28 metals, its plasma frequencies missed the measured ones by 13% in the median and were mostly too high, most of all in the magnets Fe and FeSn, at 1.7 and 2.6 times the measured."}, "notes": ["BoltzTraP2 interpolated the bands from 9251 irreducible k-points. The sums over the Fermi surface are at 300 K, without spin–orbit coupling. The plasma frequency is Drude's, unscreened. All electrons are taken to have one mean free path λ, which isn't calculated. Correlations that make electrons heavier are left out."], "values": {"plasma_frequency_eV": 3.06, "rms_fermi_velocity_1e5_m_per_s": 4.89, "resistivity_times_mean_free_path_1e-16_ohm_m2": 28.1, "lowest_plasma_frequency_eV": 2.24, "highest_plasma_frequency_eV": 3.48, "resistivity_times_mean_free_path_along_best_axis_1e-16_ohm_m2": 23.0, "resistivity_times_mean_free_path_along_worst_axis_1e-16_ohm_m2": 43.9}, "structure": {"cell": {"a": 10.789, "b": 13.636, "c": 5.618, "beta": 107.82}, "sites": [["Mg", "8f", 0.1156, 0.2065, 0.0331], ["Rh", "4e", 0, 0.5059, 0.25], ["Rh", "8f", 0.1247, 0.1531, 0.5223], ["In", "4e", 0, 0.9942, 0.25], ["In", "8f", 0.1209, 0.3468, 0.5504], ["In", "8f", 0.2077, 0.4391, 0.1131]], "relaxed_in": "r²SCAN", "starting_structure": "a calculated one from the Alexandria database"}, "ground_state": {"method": "r²SCAN", "program": "dft", "energy_above_hull_meV_per_atom": 90, "magnetic_order": "none"}, "notes_on_the_results": {"notes": ["The plasma frequency is 3.48 eV at 9° from a, 3.32 along b and 2.24 at 9° from the normal to the ab plane, with a root mean square of 3.06. On their own k-mesh, these sums have 0.30 states per eV and atom at the Fermi level.", "The resistivity times λ is 23.0 × 10⁻¹⁶ Ω m² at 8° from a, 24.6 along b and 43.9 at 8° from the normal to the ab plane, with a harmonic mean of 28.1."]}, "run_times": {"this_property": ["r²SCAN single point with band energies, 24 runs (20 atoms, 105 k-points): from 24 s (bands at 65 k-points) to 4.2 min (bands at 925 k-points) on 16 vCPUs, summing to 44 min.", "BoltzTraP2, band interpolation and Boltzmann transport, 4 runs (20 atoms, 7 bands): from 3 s (65 irreducible k-points) to 7 s (1,131 irreducible k-points) on 4 vCPUs (Intel Xeon), summing to 16 s.", "BoltzTraP2, band interpolation and Boltzmann transport, 2 runs (20 atoms, 7 bands): 24 s (3,304 irreducible k-points) and 4.5 min (9,251 irreducible k-points) on 32 vCPUs (AMD EPYC).", "Together these used 14 vCPU-hours."]}}